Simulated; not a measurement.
{"series": "Ions by the loss of OiPr from Al(OiPr)X, in the gas", "what_changes": "the ligand X", "about": "These values are gathered from the members' own records, and the series may have further members that aren't given here. A pair of members is compared in the methods that have both. The methods disagree on it if two put it in opposite orders, each by more than any stated margin, and it's otherwise too close to tell if one is within that margin. Signs are counted likewise. A percentage is null where the mean size is within the margin. Agreement between methods doesn't show that they're right.", "quantities": [{"quantity": "the threshold at 0 K of dissociative attachment, with the electron on what is lost, in eV", "methods_and_checks": ["A threshold is the least energy that an electron has to bring for the parts at rest, with no barrier or resonance calculated, and a negative one means that the step gives out energy. Single points in PySCF, in a triple-zeta basis with diffuse functions (quadruple zeta for CCSD(T)), on ωB97X-D3(BJ) structures, with a shared spin–orbit shift and, unless the value is vertical, zero-point energy. A member may never have been made. Each ion has the lowest form that any start reached. Other isomers weren't searched for, and may lie lower. Thresholds of attachment aren't checked against measurements."], "members": [{"member": "e⁻ + AlH(OiPr) → AlH + OiPr⁻ (X = H)", "ωB97M-V": 1.59, "PBE0-D3(BJ)": 1.83, "r²SCAN-D4": 1.97, "B2GP-PLYP-D3(BJ)": 1.81, "CCSD(T)": 1.7}, {"member": "e⁻ + AlMe(OiPr) → AlMe + OiPr⁻ (X = Me)", "ωB97M-V": 1.54, "PBE0-D3(BJ)": 1.77, "r²SCAN-D4": 1.89, "B2GP-PLYP-D3(BJ)": 1.74, "CCSD(T)": 1.63}, {"member": "e⁻ + AlCl(OiPr) → AlCl + OiPr⁻ (X = Cl)", "ωB97M-V": 0.93, "PBE0-D3(BJ)": 1.21, "r²SCAN-D4": 1.34, "B2GP-PLYP-D3(BJ)": 1.18, "CCSD(T)": 1.09}, {"member": "e⁻ + Al(OiPr)2 → Al(OiPr) + OiPr⁻ (X = OiPr, isopropoxo)", "ωB97M-V": 0.85, "PBE0-D3(BJ)": 1.1, "r²SCAN-D4": 1.22, "B2GP-PLYP-D3(BJ)": 1.08, "CCSD(T)": 1.01}], "agreement": {"margin": 0.05, "all methods": {"on_each_member's_sign": {"agree": 4, "disagree": 0}, "on_each_pair's_order": {"agree": 5, "disagree": 0, "too_close_to_tell": 1}}, "PBE0-D3(BJ) against ωB97M-V": {"on_each_member's_sign": {"agree": 4, "disagree": 0}, "on_each_pair's_order": {"agree": 5, "disagree": 0, "too_close_to_tell": 1}, "mean_difference": 0.25, "mean_absolute_difference_as_percent_of_the_mean_size": 20.4, "mean_absolute_difference_in_changes_between_members_as_percent_of_their_mean_size": 5.7}, "r²SCAN-D4 against ωB97M-V": {"on_each_member's_sign": {"agree": 4, "disagree": 0}, "on_each_pair's_order": {"agree": 5, "disagree": 0, "too_close_to_tell": 1}, "mean_difference": 0.377, "mean_absolute_difference_as_percent_of_the_mean_size": 30.8, "mean_absolute_difference_in_changes_between_members_as_percent_of_their_mean_size": 6.7}, "B2GP-PLYP-D3(BJ) against ωB97M-V": {"on_each_member's_sign": {"agree": 4, "disagree": 0}, "on_each_pair's_order": {"agree": 5, "disagree": 0, "too_close_to_tell": 1}, "mean_difference": 0.225, "mean_absolute_difference_as_percent_of_the_mean_size": 18.3, "mean_absolute_difference_in_changes_between_members_as_percent_of_their_mean_size": 5.7}, "CCSD(T) against ωB97M-V": {"on_each_member's_sign": {"agree": 4, "disagree": 0}, "on_each_pair's_order": {"agree": 5, "disagree": 0, "too_close_to_tell": 1}, "mean_difference": 0.13, "mean_absolute_difference_as_percent_of_the_mean_size": 10.6, "mean_absolute_difference_in_changes_between_members_as_percent_of_their_mean_size": 9.2}}}, {"quantity": "the threshold at 0 K of dissociative ionisation, in eV", "methods_and_checks": ["A threshold is the least energy that an electron has to bring for the parts at rest, with no barrier or resonance calculated, and a negative one means that the step gives out energy. Single points in PySCF, in a triple-zeta basis with diffuse functions (quadruple zeta for CCSD(T)), on ωB97X-D3(BJ) structures, with a shared spin–orbit shift and, unless the value is vertical, zero-point energy. A member may never have been made. Each ion has the lowest form that any start reached. Other isomers weren't searched for, and may lie lower. The check that follows covers only the members that are marked as within it. On 16 measured thresholds of dissociative ionisation (of halomethanes, three hydrides and three carbonyls), ωB97M-V is off by a mean of 0.25 eV (2.1%), which passes the limit of 3% that was set beforehand, as do its trends."], "members": [{"member": "e⁻ + AlH(OiPr) → AlH⁺ + OiPr + 2 e⁻ (X = H)", "ωB97M-V": 11.51, "PBE0-D3(BJ)": 11.59, "r²SCAN-D4": 11.65, "B2GP-PLYP-D3(BJ)": 11.69, "CCSD(T)": 11.81}, {"member": "e⁻ + AlMe(OiPr) → AlMe⁺ + OiPr + 2 e⁻ (X = Me)", "ωB97M-V": 11.0, "PBE0-D3(BJ)": 11.04, "r²SCAN-D4": 11.12, "B2GP-PLYP-D3(BJ)": 11.19, "CCSD(T)": 11.31}, {"member": "e⁻ + AlCl(OiPr) → AlCl⁺ + OiPr + 2 e⁻ (X = Cl)", "ωB97M-V": 11.95, "PBE0-D3(BJ)": 11.97, "r²SCAN-D4": 11.98, "B2GP-PLYP-D3(BJ)": 12.09, "CCSD(T)": 12.17}, {"member": "e⁻ + Al(OiPr)2 → Al(OiPr)⁺ + OiPr + 2 e⁻ (X = OiPr, isopropoxo)", "ωB97M-V": 11.24, "PBE0-D3(BJ)": 11.21, "r²SCAN-D4": 11.2, "B2GP-PLYP-D3(BJ)": 11.31, "CCSD(T)": 11.42}], "agreement": {"margin": 0.05, "all methods": {"on_each_member's_sign": {"agree": 4, "disagree": 0}, "on_each_pair's_order": {"agree": 6, "disagree": 0}}, "PBE0-D3(BJ) against ωB97M-V": {"on_each_member's_sign": {"agree": 4, "disagree": 0}, "on_each_pair's_order": {"agree": 6, "disagree": 0}, "mean_difference": 0.0275, "mean_absolute_difference_as_percent_of_the_mean_size": 0.4, "mean_absolute_difference_in_changes_between_members_as_percent_of_their_mean_size": 11.2}, "r²SCAN-D4 against ωB97M-V": {"on_each_member's_sign": {"agree": 4, "disagree": 0}, "on_each_pair's_order": {"agree": 6, "disagree": 0}, "mean_difference": 0.0625, "mean_absolute_difference_as_percent_of_the_mean_size": 0.7, "mean_absolute_difference_in_changes_between_members_as_percent_of_their_mean_size": 20.2}, "B2GP-PLYP-D3(BJ) against ωB97M-V": {"on_each_member's_sign": {"agree": 4, "disagree": 0}, "on_each_pair's_order": {"agree": 6, "disagree": 0}, "mean_difference": 0.145, "mean_absolute_difference_as_percent_of_the_mean_size": 1.3, "mean_absolute_difference_in_changes_between_members_as_percent_of_their_mean_size": 12.8}, "CCSD(T) against ωB97M-V": {"on_each_member's_sign": {"agree": 4, "disagree": 0}, "on_each_pair's_order": {"agree": 6, "disagree": 0}, "mean_difference": 0.253, "mean_absolute_difference_as_percent_of_the_mean_size": 2.2, "mean_absolute_difference_in_changes_between_members_as_percent_of_their_mean_size": 15.1}}}, {"quantity": "the threshold at 0 K of dissociative attachment, with the electron on what remains, in eV", "methods_and_checks": ["A threshold is the least energy that an electron has to bring for the parts at rest, with no barrier or resonance calculated, and a negative one means that the step gives out energy. Single points in PySCF, in a triple-zeta basis with diffuse functions (quadruple zeta for CCSD(T)), on ωB97X-D3(BJ) structures, with a shared spin–orbit shift and, unless the value is vertical, zero-point energy. A member may never have been made. Each ion has the lowest form that any start reached. Other isomers weren't searched for, and may lie lower. Thresholds of attachment aren't checked against measurements."], "members": [{"member": "e⁻ + AlH(OiPr) → AlH⁻ + OiPr (X = H)", "ωB97M-V": 3.26, "PBE0-D3(BJ)": 3.13, "r²SCAN-D4": 3.21, "B2GP-PLYP-D3(BJ)": 3.47, "CCSD(T)": 3.32}, {"member": "e⁻ + AlCl(OiPr) → AlCl⁻ + OiPr (X = Cl)", "ωB97M-V": 2.65, "PBE0-D3(BJ)": 2.57, "r²SCAN-D4": 2.69, "B2GP-PLYP-D3(BJ)": 2.87, "CCSD(T)": 2.78}], "agreement": {"margin": 0.05, "all methods": {"on_each_member's_sign": {"agree": 2, "disagree": 0}, "on_each_pair's_order": {"agree": 1, "disagree": 0}}, "PBE0-D3(BJ) against ωB97M-V": {"on_each_member's_sign": {"agree": 2, "disagree": 0}, "on_each_pair's_order": {"agree": 1, "disagree": 0}, "mean_difference": -0.105, "mean_absolute_difference_as_percent_of_the_mean_size": 3.6, "mean_absolute_difference_in_changes_between_members_as_percent_of_their_mean_size": 8.2}, "r²SCAN-D4 against ωB97M-V": {"on_each_member's_sign": {"agree": 2, "disagree": 0}, "on_each_pair's_order": {"agree": 1, "disagree": 0}, "mean_difference": -0.005, "mean_absolute_difference_as_percent_of_the_mean_size": 1.5, "mean_absolute_difference_in_changes_between_members_as_percent_of_their_mean_size": 14.8}, "B2GP-PLYP-D3(BJ) against ωB97M-V": {"on_each_member's_sign": {"agree": 2, "disagree": 0}, "on_each_pair's_order": {"agree": 1, "disagree": 0}, "mean_difference": 0.215, "mean_absolute_difference_as_percent_of_the_mean_size": 7.3, "mean_absolute_difference_in_changes_between_members_as_percent_of_their_mean_size": 1.6}, "CCSD(T) against ωB97M-V": {"on_each_member's_sign": {"agree": 2, "disagree": 0}, "on_each_pair's_order": {"agree": 1, "disagree": 0}, "mean_difference": 0.095, "mean_absolute_difference_as_percent_of_the_mean_size": 3.2, "mean_absolute_difference_in_changes_between_members_as_percent_of_their_mean_size": 11.5}}}]}